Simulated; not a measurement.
{"material": "amorphous SiO₂/largely crystalline HfO₂ with an oxide layer of 75% Rb and 25% Ge", "family": "dipole layers between amorphous silica and largely crystalline hafnia", "design": {"dopant": "Rb", "codopant": "Ge", "share": 25}, "added_cations_1e14_per_cm2": {"Ge": 1.81, "Rb": 5.44}, "method": "Learned potentials made this structure. NEP89 quenched the two films, and PET-MAD relaxed them, and then, with every mass set to 25 u, melted the middle of the stack at 5000 K, held it at 3200 K for 4.5 ps, cooled it to 1400 K in 9 ps and then to 100 K, and relaxed it. r²SCAN at 500 eV (PAW, Γ point, dipole correction) then relaxed it for up to 12 steps, towards 0.12 eV/Å. Atoms tagged 0 stayed where the potentials put them, and those tagged 2 moved as one body. The undoped stacks' and crystalline oxides' values were calculated beforehand in the DFT code, with the same PAW files. A threshold shift is the vacuum step of a blank, which is the same stack with a layer of HfO₂, less this stack's.", "check_against_measurements": "This method missed its check: for six elements, differences between mean shifts were 0.32 V off, where 0.25 was allowed and predicting no change gives 0.44. That supports a large change's direction, and not its size. The other quantities are unchecked. No measured shift was compared for Ge. No measured shift was compared for Rb.", "limits": "There is no silicon channel, gate metal or fixed charge, and the layer was put at the interface by hand. The potentials have no explicit long-range electrostatics. PET-MAD's energies favour large dipoles more than r²SCAN's do, so it probably exaggerates differences between layers. The slab's free faces can set its gap. The melt's height is fixed by an assumed volume for each oxide, which the added thickness mostly repeats.", "note": "This is one small glass. Its step scatters from glass to glass by 0.6 to 1.2 V, depending on the layer, so only the mean of many is a prediction. A state's shares are as the DFT code divides it among the atoms, and another division would give other shares.", "zero_of_the_shifts": "The blank only adds HfO₂ to HfO₂, which should shift nothing, yet its vacuum step lies 0.26 ± 0.05 V from that of the stack with no layer, for an unknown cause. So the zero of these shifts is unsure by about that much, and those from the blank were mostly more negative than the measured ones.", "threshold_shift_of_all_cells_V": {"mean": -1.638, "standard_error": 0.102, "cells": 123, "mean_from_the_stack_with_no_layer": -1.373}, "r2SCAN": {"vacuum_step_hafnia_less_silica_eV": -0.266, "slab_gap_eV": 3.807, "highest_filled_state_shares": {"O": 0.94, "Si": 0.0, "Hf": 0.02, "Rb": 0.02, "Ge": 0.02}, "lowest_empty_state_shares": {"O": 0.48, "Si": 0.05, "Hf": 0.11, "Rb": 0.34, "Ge": 0.02}, "threshold_shift_V": -1.589, "largest_force_left_eV_per_angstrom": 0.189, "dopants": {"Ge": {"effective_coordination_number": 3.88, "oxygen_bond_angstrom": 1.756, "share_of_its_oxygens_on_Si": 0.14, "share_of_its_oxygens_on_Hf": 0.43}, "Rb": {"effective_coordination_number": 5.11, "oxygen_bond_angstrom": 2.832, "share_of_its_oxygens_on_Si": 0.48, "share_of_its_oxygens_on_Hf": 0.44}}, "Si_O_Si_bridges": 47, "oxygens_on_one_Si": 3, "O_O_bonds": 0}, "structure_from_the_learned_potentials": {"cell_angstrom": [10.5, 10.5, 29.0], "elements": "O O O O O O O O O O Si O O Si O Si O Si Si Si O O Si O Si Si O O O O O O O O O Si Si Si Si O O O O Si Si Si Si O O O O O O Si O Si Si Si O Si Si O O O Si O O O O O O O Hf O O Hf O O O Hf Hf O Hf O Hf Hf Hf Hf O Hf O O Hf O O O Hf Hf Hf O O O O O O O O O O O O Hf Hf O Hf Hf O O O Hf O O Hf O O O O O Hf O O O O O O Hf O O Hf O O O O Hf O O Rb O O Rb O Rb Rb Rb O Rb Ge O Ge", "tags": "000000101001100110010111001110000001011111110011010100101011101010111111111211222211112211212122112222211112221211221211111121212122122122112222111111111111111", "positions_angstrom": [[5.554, 1.892, 6.075], [6.562, 4.452, 5.566], [10.26, 9.547, 7.512], [0.335, 1.472, 8.631], [4.855, 10.169, 7.439], [3.696, 0.195, 5.098], [7.522, 4.958, 12.101], [0.95, 10.071, 5.185], [5.367, 9.171, 12.536], [6.982, 8.707, 7.54], [5.445, 3.518, 6.369], [5.865, 1.125, 13.349], [4.01, 2.259, 11.875], [2.313, 3.588, 6.002], [0.058, 5.784, 7.778], [4.332, 6.496, 9.442], [5.868, 9.256, 9.892], [0.138, 5.9, 6.163], [1.889, 1.726, 8.234], [6.475, 10.166, 13.255], [4.656, 7.613, 8.344], [2.771, 5.995, 9.115], [5.69, 8.291, 11.203], [7.969, 3.99, 9.686], [2.177, 0.62, 5.559], [10.296, 10.442, 8.841], [9.616, 4.021, 11.771], [2.326, 0.211, 11.792], [8.627, 1.962, 11.405], [8.821, 9.131, 5.482], [3.919, 3.954, 5.911], [5.776, 3.847, 7.959], [0.394, 7.495, 5.813], [2.238, 0.575, 7.167], [6.264, 9.827, 5.299], [5.401, 2.55, 12.691], [7.304, 8.705, 5.927], [2.657, 1.734, 11.25], [1.091, 5.751, 9.088], [1.217, 8.25, 12.1], [8.932, 10.453, 9.741], [5.688, 5.583, 9.588], [6.781, 9.696, 14.779], [0.641, 4.074, 11.386], [7.601, 5.665, 6.009], [6.919, 4.729, 8.763], [8.823, 0.404, 11.325], [7.74, 10.104, 12.237], [7.612, 5.646, 7.631], [4.38, 7.316, 10.9], [9.173, 5.46, 5.562], [10.229, 10.436, 12.047], [2.057, 3.175, 7.55], [10.387, 9.056, 5.969], [0.905, 9.697, 9.817], [5.102, 0.3, 5.955], [7.838, 6.44, 12.594], [5.566, 8.991, 8.305], [0.915, 4.31, 9.805], [1.062, 9.759, 11.425], [8.002, 3.544, 11.285], [7.103, 7.134, 5.472], [7.827, 1.383, 16.188], [1.957, 2.213, 5.136], [0.371, 6.884, 11.702], [1.336, 4.87, 5.652], [6.451, 2.924, 11.525], [9.423, 6.929, 12.416], [1.514, 2.78, 11.797], [0.383, 6.843, 10.081], [2.734, 1.686, 9.622], [5.258, 3.566, 13.885], [1.286, 3.077, 18.643], [7.53, 4.67, 16.871], [8.44, 1.788, 20.197], [1.37, 7.256, 22.369], [10.282, 6.97, 18.314], [6.71, 7.011, 18.351], [8.37, 5.89, 23.845], [10.12, 4.591, 23.474], [4.873, 2.007, 22.372], [4.873, 5.888, 23.841], [8.349, 2.988, 18.24], [6.63, 1.998, 18.388], [3.228, 0.446, 19.819], [1.396, 8.262, 18.729], [6.618, 9.84, 23.471], [6.623, 4.594, 23.472], [8.457, 7.758, 16.512], [6.568, 0.566, 19.72], [6.619, 8.367, 22.079], [8.48, 7.003, 20.211], [1.369, 2.005, 22.373], [1.36, 6.977, 20.272], [1.369, 8.696, 23.894], [8.368, 0.638, 23.849], [3.13, 5.487, 19.66], [10.08, 0.411, 19.73], [10.118, 9.842, 23.472], [3.121, 3.117, 22.088], [10.12, 3.117, 22.086], [8.367, 8.697, 23.891], [4.874, 3.447, 23.898], [3.068, 7.051, 18.322], [2.808, 1.557, 18.053], [4.801, 1.653, 20.319], [4.836, 0.59, 16.227], [4.867, 0.638, 23.844], [10.12, 8.367, 22.082], [3.12, 8.368, 22.082], [3.08, 9.452, 17.811], [8.37, 7.255, 22.367], [10.086, 5.56, 19.767], [10.084, 1.754, 18.199], [4.869, 7.256, 22.367], [3.121, 4.591, 23.474], [8.291, 9.796, 19.816], [1.371, 5.886, 23.842], [2.058, 0.278, 15.459], [6.536, 5.625, 19.841], [1.494, 9.748, 20.029], [8.201, 4.454, 19.682], [4.86, 8.101, 18.313], [1.314, 4.433, 20.159], [8.371, 3.448, 23.899], [10.246, 9.46, 18.195], [10.118, 5.838, 21.886], [2.625, 4.379, 18.008], [8.37, 2.005, 22.374], [6.689, 9.654, 17.758], [1.37, 3.445, 23.902], [3.113, 0.589, 21.887], [5.181, 7.383, 16.375], [3.12, 5.84, 21.888], [10.116, 0.589, 21.889], [8.539, 8.244, 18.492], [4.87, 8.696, 23.895], [6.617, 0.59, 21.888], [6.99, 6.533, 16.172], [4.875, 7.049, 20.177], [1.367, 0.637, 23.846], [6.622, 5.839, 21.884], [6.623, 3.118, 22.085], [3.119, 9.843, 23.472], [4.94, 4.57, 19.511], [1.383, 1.752, 20.232], [3.908, 5.477, 12.921], [4.894, 9.737, 19.613], [7.425, 6.481, 14.162], [9.909, 10.193, 15.351], [10.189, 4.238, 18.126], [8.01, 3.337, 14.436], [4.844, 3.448, 16.748], [10.483, 5.758, 15.89], [1.165, 5.495, 12.169], [3.449, 8.721, 14.392], [6.584, 0.197, 16.311], [6.984, 7.422, 11.601], [3.138, 0.404, 16.731]]}, "structure_after_r2SCAN": {"cell_angstrom": [10.5, 10.5, 29.0], "elements": "O O O O O O O O O O Si O O Si O Si O Si Si Si O O Si O Si Si O O O O O O O O O Si Si Si Si O O O O Si Si Si Si O O O O O O Si O Si Si Si O Si Si O O O Si O O O O O O O Hf O O Hf O O O Hf Hf O Hf O Hf Hf Hf Hf O Hf O O Hf O O O Hf Hf Hf O O O O O O O O O O O O Hf Hf O Hf Hf O O O Hf O O Hf O O O O O Hf O O O O O O Hf O O Hf O O O O Hf O O Rb O O Rb O Rb Rb Rb O Rb Ge O Ge", "tags": "000000101001100110010111001110000001011111110011010100101011101010111111111211222211112211212122112222211112221211221211111121212122122122112222111111111111111", "positions_angstrom": [[5.554, 1.892, 6.075], [6.562, 4.452, 5.566], [10.26, 9.547, 7.512], [0.335, 1.472, 8.631], [4.855, 10.169, 7.439], [3.696, 0.195, 5.098], [7.631, 5.132, 11.907], [0.95, 10.071, 5.185], [5.386, 9.192, 12.477], [6.982, 8.707, 7.54], [5.445, 3.518, 6.369], [5.557, 1.136, 13.309], [4.188, 2.427, 11.609], [2.313, 3.588, 6.002], [0.058, 5.784, 7.778], [4.339, 6.487, 9.447], [5.82, 9.339, 9.864], [0.138, 5.9, 6.163], [1.889, 1.726, 8.234], [6.398, 10.301, 13.167], [4.656, 7.613, 8.344], [2.784, 5.971, 9.105], [5.701, 8.34, 11.141], [7.979, 4.013, 9.679], [2.177, 0.62, 5.559], [10.296, 10.442, 8.841], [9.7, 4.018, 11.985], [2.356, 0.362, 11.804], [8.842, 2.068, 10.998], [8.821, 9.131, 5.482], [3.919, 3.954, 5.911], [5.776, 3.847, 7.959], [0.394, 7.495, 5.813], [2.238, 0.575, 7.167], [6.264, 9.827, 5.299], [5.407, 2.644, 12.697], [7.304, 8.705, 5.927], [2.75, 1.869, 11.22], [1.097, 5.783, 9.091], [1.282, 8.392, 12.093], [8.927, 10.36, 9.706], [5.693, 5.578, 9.58], [6.705, 9.813, 14.675], [0.7, 4.173, 11.472], [7.601, 5.665, 6.009], [6.919, 4.729, 8.763], [8.839, 0.514, 11.216], [7.669, 10.428, 12.171], [7.612, 5.646, 7.631], [4.418, 7.321, 10.894], [9.173, 5.46, 5.562], [10.22, 10.524, 11.993], [2.057, 3.175, 7.55], [10.387, 9.056, 5.969], [0.96, 9.767, 9.808], [5.102, 0.3, 5.955], [7.905, 6.601, 12.44], [5.566, 8.991, 8.305], [0.824, 4.39, 9.868], [1.1, 9.898, 11.407], [8.153, 3.604, 11.283], [7.103, 7.134, 5.472], [7.868, 1.622, 15.685], [1.957, 2.213, 5.136], [0.459, 7.02, 11.663], [1.336, 4.87, 5.652], [6.784, 2.881, 11.88], [9.495, 7.081, 12.343], [1.656, 2.925, 11.825], [0.471, 6.953, 10.047], [2.738, 1.725, 9.601], [5.149, 3.716, 13.816], [1.408, 3.672, 18.424], [7.602, 5.22, 16.815], [8.57, 2.402, 19.991], [1.504, 7.858, 22.141], [10.418, 7.558, 18.058], [6.82, 7.584, 18.122], [8.504, 6.493, 23.617], [10.254, 5.193, 23.246], [5.006, 2.609, 22.144], [5.006, 6.49, 23.614], [8.516, 3.618, 18.2], [6.881, 2.473, 18.067], [3.34, 1.086, 19.615], [1.515, 8.848, 18.475], [6.752, 10.442, 23.243], [6.757, 5.197, 23.244], [8.572, 8.252, 16.272], [6.673, 1.116, 19.452], [6.753, 8.97, 21.852], [8.616, 7.626, 19.968], [1.503, 2.608, 22.146], [1.47, 7.572, 20.045], [1.503, 9.298, 23.666], [8.502, 1.24, 23.621], [3.26, 6.055, 19.455], [10.21, 0.989, 19.498], [10.252, 10.444, 23.244], [3.255, 3.719, 21.86], [10.254, 3.72, 21.858], [8.501, 9.299, 23.664], [5.008, 4.05, 23.671], [3.178, 7.59, 18.128], [2.883, 2.082, 17.819], [4.956, 2.248, 20.066], [4.922, 1.046, 16.119], [5.001, 1.24, 23.616], [10.254, 8.969, 21.854], [3.254, 8.971, 21.854], [3.077, 9.883, 17.348], [8.504, 7.858, 22.139], [10.243, 6.195, 19.555], [10.199, 2.348, 17.988], [5.003, 7.858, 22.14], [3.255, 5.193, 23.246], [8.407, 10.404, 19.577], [1.505, 6.489, 23.615], [2.152, 1.025, 15.157], [6.666, 6.228, 19.625], [1.639, 10.347, 19.754], [8.362, 5.073, 19.589], [4.949, 8.634, 18.052], [1.451, 5.022, 19.938], [8.505, 4.05, 23.671], [10.347, 10.051, 17.971], [10.251, 6.441, 21.659], [2.777, 4.924, 17.794], [8.504, 2.607, 22.146], [6.8, 10.116, 17.564], [1.503, 4.047, 23.674], [3.246, 1.192, 21.66], [5.231, 7.786, 16.161], [3.254, 6.442, 21.66], [10.25, 1.191, 21.661], [8.648, 8.834, 18.244], [5.004, 9.298, 23.667], [6.751, 1.192, 21.66], [7.081, 7.036, 16.009], [5.02, 7.65, 19.949], [1.501, 1.239, 23.618], [6.756, 6.442, 21.656], [6.757, 3.72, 21.857], [3.252, 10.445, 23.244], [5.082, 5.158, 19.316], [1.511, 2.355, 20.01], [4.158, 5.978, 13.378], [4.917, 10.345, 19.26], [7.431, 6.703, 13.989], [10.038, 10.676, 15.078], [10.306, 4.843, 17.931], [7.988, 3.822, 14.428], [4.99, 3.876, 16.661], [10.563, 6.295, 15.646], [1.22, 5.633, 12.175], [3.363, 9.281, 14.237], [6.627, 0.535, 16.04], [7.087, 7.589, 11.431], [3.188, 0.949, 16.47]]}, "run_times": ["melt and quench of 2 cells with the learned potential PET-MAD, 64 runs (159 atoms): 2,054 to 6,371 s each on 4 vCPUs (AMD EPYC, Intel Xeon).", "r²SCAN relaxation, 125 runs (159 atoms): 105 to 773 s each on 16 vCPUs (AMD EPYC, Intel Xeon).", "HSE06 single point, 4 runs (159 atoms): 440 to 1,208 s each on 16 vCPUs (AMD EPYC, Intel Xeon)."]}